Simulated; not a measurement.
{"formula": "Ag2FeInO4", "space_group": "P-3m1", "property": "electronic permittivity and Born charges", "method": {"name": "HSE06 perturbation theory, with the ions held, on the structure from r²SCAN+U (U = 2.5 eV on Fe), in its magnetic order and averaged over that order's domains", "program": "dft", "known_error": "In our tests of HSE06 on 15 magnetic insulators, beside four in which it gave no value or didn't finish, the electronic permittivity was typically 6% from the measured one, and no crystal's mean error was much over 10%, except in two compounds of Eu, whose values were 20 and 51% too high."}, "notes": ["The indices and the reflectance, at normal incidence, hold well below the gap and above the vibrations, and the polarisability is by Clausius and Mossotti's relation. A single permittivity is a mean over directions, and the single index and the reflectance follow from the mean electronic permittivity. The principal indices are listed lowest first, and the birefringence is their spread.", "Tensors have x along a and y in the plane of a and b, and a Born tensor is that of the atom at its site's listed position, with a row for each direction of the field. An element's sites are numbered in the structure's order.", "The structure's stability wasn't tested in HSE06.", "The remaining notes are on the crystal's structure and ground state.", "In our tests on oxides, the gap in r²SCAN with a U missed measured ones by 0.5 eV on average, and was about as often too wide as too narrow.", "r²SCAN+U can choose the wrong magnetic order, or give one to a crystal that really has none."], "caution": "Some of these results are doubtful; see the notes after them.", "structure": {"cell": {"a": 3.168, "c": 12.535}, "sites": [["Ag", "2d", "1/3", "2/3", 0.2431], ["Fe", "1a", 0, 0, 0], ["In", "1b", 0, 0, 0.5], ["O", "2d", "1/3", "2/3", 0.0772], ["O", "2d", "1/3", "2/3", 0.4097]], "relaxed_in": "r²SCAN+U (U = 2.5 eV on Fe)", "starting_structure": "a calculated one from the Open Quantum Materials Database"}, "values": {"electronic_permittivity": 5.34, "refractive_index": 2.31, "principal_refractive_indices": [2.228, 2.352, 2.352], "birefringence": 0.125, "reflectance_below_the_gap": 0.157, "electronic_polarisability_Å3_per_formula_unit": 15.4, "electronic_permittivity_tensor": [[5.53, 0, 0], [0, 5.53, 0], [0, 0, 4.96]], "born_charges_e": [{"site": "Ag", "mean": 1.04, "tensor": [[0.59, 0, 0], [0, 0.59, 0], [0, 0, 1.94]]}, {"site": "Fe", "mean": 3.79, "tensor": [[4.47, 0, 0], [0, 4.47, 0], [0, 0, 2.44]]}, {"site": "In", "mean": 3.29, "tensor": [[3.43, 0, 0], [0, 3.43, 0], [0, 0, 3.02]]}, {"site": "O1", "mean": -2.37, "tensor": [[-2.52, 0, 0], [0, -2.52, 0], [0, 0, -2.06]]}, {"site": "O2", "mean": -2.22, "tensor": [[-2.02, 0, 0], [0, -2.02, 0], [0, 0, -2.61]]}]}, "ground_state": {"method": "r²SCAN+U", "program": "dft", "energy_above_hull_meV_per_atom": 28, "magnetic_order": "antiferromagnetic"}, "notes_on_the_results": {"notes": ["Where the gap without exact exchange is narrow or closed, as it is here, HSE06's electronic permittivity can be far off.", "The remaining notes are on the crystal's structure and ground state.", "In its magnetic order, a distortion shifts atoms by up to 0.01 Å, which is averaged out in the structure that is given."]}, "run_times": {"this_property": ["HSE06 single point (32 atoms, 25 k-points, spin-polarised): 3.7 min on 16 vCPUs (Intel Xeon).", "HSE06 DFPT permittivity and Born charges with their ground state (32 atoms, 25 k-points, further k-points of its own for the field's response, spin-polarised): 42 min on 32 vCPUs (Intel Xeon).", "Together these used 23 vCPU-hours."]}}